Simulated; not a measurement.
{"formula": "Ca2Mg5Si8O22F2", "space_group": "C2/m", "property": "quasiparticle band gap", "method": {"name": "G₀W₀ from r²SCAN, without phonons or spin–orbit coupling", "program": "dft", "known_error": "In our tests on 11 crystals to which it gave over 7 eV, G₀W₀ from r²SCAN missed the measured band gap by 0.45 eV on average and by up to 0.9, and was too wide in all five oxides and too narrow in three of four fluorides."}, "notes": ["Excitons absorb light below this gap: by some tens of meV in a covalent semiconductor, by up to several tenths of an eV in an oxide, and by 1 to 4 eV where molecular ions or separate groups, such as NO₂⁻ or VO₄³⁻, hold them.", "The DFT code gives the quasiparticle levels, and our own scripts extrapolate them in plane waves and k-points and interpolate them onto a denser mesh of k-points.", "Coordinates of k are in the reciprocal axes of the conventional cell."], "caution": "Some of these results are doubtful; see the notes after them.", "structure": {"cell": {"a": 9.82, "b": 17.998, "c": 5.268, "beta": 104.65}, "sites": [["Ca", "4g", 0, 0.2779, 0], ["Mg", "2c", 0, 0, 0.5], ["Mg", "4g", 0, 0.0883, 0], ["Mg", "4h", 0, 0.1762, 0.5], ["Si", "8j", 0.2111, 0.3289, 0.6957], ["Si", "8j", 0.218, 0.4163, 0.2029], ["O", "4i", 0.3405, 0, 0.7926], ["O", "8j", 0.1124, 0.0848, 0.718], ["O", "8j", 0.1185, 0.1698, 0.2244], ["O", "8j", 0.1354, 0.2512, 0.7081], ["O", "8j", 0.1527, 0.3647, 0.3989], ["O", "8j", 0.1551, 0.3807, 0.9117], ["F", "4i", 0.1017, 0, 0.2121]], "relaxed_in": "r²SCAN", "starting_structure": "a measured one from the Crystallography Open Database"}, "values": {"band_gap_eV": 8.76, "gap_type": "direct, or nearly so", "valence_top_at": "Γ", "conduction_bottom_at": "Γ", "least_direct_gap_eV": 8.76, "numerical_error_eV": 0.09, "quasiparticle_weight_at_valence_top": 0.81, "quasiparticle_weight_at_conduction_bottom": 0.87, "gap_between_the_same_states_in_r²SCAN_eV": 5.98, "gap_between_the_same_states_with_bare_exchange_eV": 15.7}, "ground_state": {"method": "r²SCAN", "program": "dft", "energy_above_hull_meV_per_atom": 0, "band_gap_eV": 5.98, "magnetic_order": "none"}, "notes_on_the_results": {"notes": ["Those differ slightly, which adds to the error of any difference between the runs, and can by itself fail a check.", "Other k-points, in another valley or along a flat band, lie so near an edge in energy that whether the gap is direct is too close to tell. Taken at face value, the valence band is 0.01 eV lower at the zone-boundary point k = (0, 1, 0) than at Γ.", "On 16 k-points, with the screening and the empty bands cut off at 100 eV, G₀W₀'s gap is an unconverged 8.16 eV. Extrapolating the mesh, from 6 and 16 points, changes that by 0.00 eV. Extrapolating the basis, by runs with harder PAW files and cutoffs of up to 260 eV on a coarser mesh, and by a remainder that is fitted to higher cutoffs in small cells, changes it by +0.60 eV. The numerical error is about ±0.09 eV, mostly from the basis.", "Leaving out phonons usually makes so wide a gap wider than the real one, but G₀W₀ itself can fall short here, and the two errors then partly cancel: against measured gaps with the phonons' narrowing removed, G₀W₀ from r²SCAN was 0.3 eV too narrow in MgO and 0.9 in LiF."]}, "run_times": {"this_property": ["G₀W₀@r²SCAN quasiparticle energies with their ground state (39 atoms, 6 k-points, 1,147 bands, 100 eV screening cutoff): 51 s on 16 vCPUs (Intel Xeon).", "G₀W₀@r²SCAN quasiparticle energies with their ground state (39 atoms, 16 k-points, 1,147 bands, 100 eV screening cutoff): 35 s on 60 vCPUs (Intel Xeon).", "G₀W₀@r²SCAN quasiparticle energies with their ground state (39 atoms, 2 k-points, 1,147 bands, 100 eV screening cutoff): 67 s on 4 vCPUs (Intel Xeon).", "G₀W₀@r²SCAN quasiparticle energies with their ground state, 2 runs (39 atoms, 2 k-points): 3.3 min (1,224 bands, 105 eV screening cutoff) and 13 min (2,292 bands, 165 eV screening cutoff) on 16 vCPUs (Intel Xeon).", "G₀W₀@r²SCAN quasiparticle energies with their ground state (39 atoms, 2 k-points, 4,412 bands, 260 eV screening cutoff): 15 min on 60 vCPUs (Intel Xeon).", "r²SCAN single point with band energies (39 atoms, 24 k-points, bands at 5 k-points): 22 s on 16 vCPUs (Intel Xeon).", "Together these used 20 vCPU-hours."]}}